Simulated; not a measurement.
{"formula": "ZnMo2O4", "space_group": "Fd-3m", "property": "a calculation that gave no result", "of": {"calculation": "magnetocrystalline anisotropy", "settings": {"functional": "r2SCAN", "self-consistent": false}}, "method": {"name": "magnetocrystalline anisotropy, for the crystal as relaxed in r²SCAN+U (U = 2.7 eV on Mo)", "program": "dft"}, "notes": ["The remaining notes are on the crystal's structure and ground state.", "The gap in r²SCAN+U may be too narrow, but a U on Mo or W can also open a gap in a crystal that is really a metal.", "r²SCAN+U can choose the wrong magnetic order, or give one to a crystal that really has none."], "caution": "The crystal's structure or ground state is in some doubt; see the notes after the results.", "structure": {"origin_choice": 2, "cell": {"a": 8.763}, "sites": [["Zn", "8a", 0.125, 0.125, 0.125], ["Mo", "16d", 0.5, 0.5, 0.5], ["O", "32e", 0.2558, 0.2558, 0.2558]], "relaxed_in": "r²SCAN+U (U = 2.7 eV on Mo)", "starting_structure": "a calculated one from the Materials Project"}, "ground_state": {"method": "r²SCAN+U", "program": "dft", "energy_above_hull_meV_per_atom": 0, "magnetic_order": "antiferromagnetic"}, "notes_on_the_results": {"notes": ["The anisotropy is not settled, since the spins' response to spin–orbit coupling could not be solved in second variation. Self-consistent runs, which don't need that response, weren't made.", "The remaining notes are on the crystal's structure and ground state.", "The crystal's relaxation began in space group R-3m with 14 atoms in the primitive cell, and ended within 0.03 Å of the higher symmetry of space group Fd-3m.", "In its magnetic order, a distortion strains the crystal by up to 0.9% and shifts atoms by up to 0.04 Å, which is averaged out in the structure that is given.", "A U works against bonds between atoms of Mo or W, and favours moments in their place: in our tests with r²SCAN, it removed the pairs of MoO₂'s measured structure, and took the real La₂Mo₂O₇ from 9 to 67 meV per atom above the hull. Here such atoms have moments and lie near enough to bond, so those moments, the structure and any gap may be false, and the crystal may seem more stable than it is."]}, "run_times": {"this_calculation": ["r²SCAN single point with force-theorem magnetic anisotropy, stopped by an error (28 atoms, 32 k-points, spin-polarised): 72 s on 16 vCPUs (AMD EPYC).", "r²SCAN single point (28 atoms, 32 k-points, spin-polarised): 33 s on 4 vCPUs (AMD EPYC).", "pymatgen, Ewald sums of magnetic dipoles: 1 s on 4 vCPUs (AMD EPYC).", "Together these used 21 vCPU-minutes."]}}